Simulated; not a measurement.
{"material": "amorphous Ta₀.₉Sm₀.₁O₂.₄ on monolayer WS₂", "family": "amorphous insulators on monolayer channels", "design": {"channel": "WS2", "host": "Ta", "guest": "Sm", "share": 0.1, "nitrogen": 0}, "what": "one cell of amorphous Ta₀.₉Sm₀.₁O₂.₄", "formula": "Sm3Ta27O72", "method": "Quenched from the melt with the learned potential PET-MAD, which also gave the vibrations, and relaxed with its cell in r²SCAN (our DFT code). The gap with vibrations is from one snapshot, so its difference from the gap at rest is noisy. A gap is at Γ. It passes over one filled level for every 20 anions, and up to as many empty ones that are spread over fewer than ten atoms. The optical permittivity is from r²SCAN in VASP.", "check_against_measurements": {"summary": "This method failed its check, against 20 barriers for holes by photoemission on MoS₂ and WS₂ of one or more layers. A change of insulator was 1.31 eV off (root mean square), where 0.5 was allowed and predicting no change gives 1.28. The values were 1.0 eV off, and the worst, one each of TiO₂ and ZnO, 2.5 eV. Three changes of channel on silica were 0.95 eV off, against 0.57. Six conduction edges by internal photoemission were from 0.4 eV too low to 1.4 eV too high. These figures are from before hydrogen was tethered to the anions in the melt. The channel's gap, which the barrier for electrons subtracts, is unchecked, as are the density, the permittivity and the bonds.", "properties": {}}, "known_limit": "Where our DFT code holds a lanthanide's 4f shell in the core, it uses pslibrary's PAW files with an added f projector. That projector was set by agreement with VASP, so a repeat in VASP isn't wholly independent.", "caveats": ["The learned potential treated Sm as Y. DFT has Sm with its 4f shell in the core, so the edges leave out any 4f levels.", "By our own rule, a cell is partly crystallised if its cations' strongest Bragg peak is over half a perfect crystal's. Glassy ones have 0.15 to 0.4 of it, and some lie between.", "The hybrid's gaps of these glasses can miss those of real films by about 2 eV either way. Silica's is 9.9 eV against a measured 8.9 (Afanas'ev and Stesmans, 2000)."], "quench_ps": 13.8, "partly_crystallised": false, "density_g_cm3": 6.952, "optical_permittivity_zz": 3.809, "gap_ev": {"r2scan": 4.029, "hse06": 5.074, "dielectric_dependent_pbe0": 5.956, "dielectric_dependent_pbe0_with_vibrations": 5.797}, "cations": {"Sm": {"anions_around": 7.0, "median_bond_angstrom": 2.375}, "Ta": {"anions_around": 5.556, "median_bond_angstrom": 1.963}}, "largest_force_left_ev_angstrom": 0.062, "structure_from_learned_potential": {"lattice_angstrom": [[11.573, 0.0, 0.0], [0.0, 11.573, 0.0], [0.0, 0.0, 11.573]], "sites_fractional": [["O", 0.3903, 0.8215, 0.5154], ["Ta", 0.0969, 0.2435, 0.1952], ["Ta", 0.8293, 0.1167, 0.5139], ["Ta", 0.9448, 0.7006, 0.8921], ["O", 0.9869, 0.0527, 0.7192], ["O", 0.0671, 0.2705, 0.8057], ["O", 0.1255, 0.3013, 0.3564], ["Ta", 0.779, 0.1805, 0.992], ["Ta", 0.8227, 0.6338, 0.4258], ["O", 0.3505, 0.8155, 0.0667], ["O", 0.534, 0.6661, 0.3935], ["O", 0.7107, 0.5034, 0.3908], ["Ta", 0.8633, 0.9853, 0.8001], ["Ta", 0.272, 0.4493, 0.0922], ["O", 0.5606, 0.191, 0.401], ["O", 0.7524, 0.0622, 0.3954], ["O", 0.4277, 0.4037, 0.0528], ["O", 0.3363, 0.2711, 0.4638], ["Ta", 0.4773, 0.6064, 0.7914], ["O", 0.3791, 0.5087, 0.4688], ["Ta", 0.2683, 0.4105, 0.4073], ["Sm", 0.2823, 0.8344, 0.6679], ["O", 0.7635, 0.7008, 0.2818], ["O", 0.2667, 0.4746, 0.2563], ["O", 0.947, 0.7471, 0.418], ["O", 0.3753, 0.0754, 0.3], ["O", 0.4612, 0.443, 0.8115], ["O", 0.2488, 0.0374, 0.0793], ["O", 0.8384, 0.517, 0.1755], ["Ta", 0.3726, 0.1192, 0.133], ["O", 0.0936, 0.2076, 0.0253], ["O", 0.9542, 0.4089, 0.6316], ["Ta", 0.9848, 0.8588, 0.5282], ["O", 0.7401, 0.4226, 0.7561], ["O", 0.4979, 0.9351, 0.8731], ["O", 0.3986, 0.185, 0.9722], ["O", 0.9626, 0.0148, 0.4871], ["Ta", 0.0838, 0.0326, 0.0254], ["O", 0.2681, 0.2562, 0.1712], ["O", 0.7183, 0.2324, 0.5981], ["O", 0.7938, 0.6533, 0.8063], ["O", 0.7551, 0.0988, 0.1228], ["Ta", 0.2078, 0.7569, 0.0006], ["O", 0.7033, 0.3249, 0.2353], ["O", 0.9442, 0.3017, 0.2202], ["O", 0.1492, 0.0493, 0.8762], ["Ta", 0.0307, 0.3376, 0.5043], ["O", 0.6274, 0.5301, 0.1018], ["O", 0.564, 0.4211, 0.5624], ["Sm", 0.6217, 0.0748, 0.2553], ["O", 0.5578, 0.9299, 0.3669], ["O", 0.0721, 0.6582, 0.9802], ["Ta", 0.6302, 0.3333, 0.6795], ["O", 0.7769, 0.0315, 0.6474], ["O", 0.506, 0.4316, 0.2836], ["O", 0.5936, 0.8587, 0.6305], ["O", 0.2734, 0.6001, 0.0451], ["O", 0.8931, 0.2621, 0.4461], ["O", 0.8221, 0.6053, 0.5944], ["Ta", 0.4968, 0.8548, 0.011], ["O", 0.6575, 0.2932, 0.0038], ["O", 0.1019, 0.8713, 0.0584], ["O", 0.1516, 0.4581, 0.5058], ["O", 0.952, 0.4758, 0.8804], ["O", 0.126, 0.8154, 0.5733], ["Ta", 0.4259, 0.1346, 0.4473], ["Ta", 0.837, 0.4046, 0.2827], ["Ta", 0.3783, 0.298, 0.8624], ["O", 0.2312, 0.7987, 0.8546], ["O", 0.8392, 0.6948, 0.0229], ["O", 0.8976, 0.2882, 0.9849], ["Ta", 0.5753, 0.3668, 0.1303], ["O", 0.0936, 0.2187, 0.5844], ["O", 0.6258, 0.7839, 0.0915], ["Ta", 0.7264, 0.6562, 0.1296], ["O", 0.3555, 0.6588, 0.7134], ["Ta", 0.5398, 0.5071, 0.4173], ["O", 0.9998, 0.6365, 0.7474], ["O", 0.7313, 0.8735, 0.7972], ["Ta", 0.1448, 0.1261, 0.7282], ["O", 0.8823, 0.8311, 0.6475], ["O", 0.2867, 0.2273, 0.7552], ["Ta", 0.5411, 0.8158, 0.4722], ["O", 0.4943, 0.7008, 0.9187], ["O", 0.7135, 0.7498, 0.5002], ["O", 0.7374, 0.0987, 0.8532], ["O", 0.1064, 0.407, 0.0979], ["O", 0.2404, 0.3782, 0.9288], ["O", 0.5308, 0.2355, 0.7674], ["Ta", 0.0461, 0.3505, 0.9377], ["O", 0.4658, 0.0618, 0.5845], ["O", 0.059, 0.0873, 0.1929], ["O", 0.9222, 0.052, 0.9543], ["Ta", 0.7249, 0.7527, 0.6774], ["Ta", 0.8847, 0.5167, 0.729], ["Sm", 0.5869, 0.0278, 0.7309], ["O", 0.2299, 0.0181, 0.6532], ["O", 0.926, 0.4973, 0.4015], ["O", 0.5114, 0.2191, 0.1718], ["O", 0.4961, 0.9966, 0.108], ["O", 0.6004, 0.6389, 0.6912], ["O", 0.9559, 0.8558, 0.8612]]}, "structure_after_r2scan": {"lattice_angstrom": [[11.831, 0.127, 0.117], [0.127, 11.463, 0.201], [0.117, 0.201, 11.434]], "sites_fractional": [["O", 0.3946, 0.8045, 0.5025], ["Ta", 0.1011, 0.246, 0.198], ["Ta", 0.8407, 0.1246, 0.5232], ["Ta", 0.9526, 0.6934, 0.8869], ["O", 0.9727, 0.0777, 0.7207], ["O", 0.0715, 0.296, 0.8086], ["O", 0.1227, 0.3142, 0.3527], ["Ta", 0.7835, 0.1687, 0.9971], ["Ta", 0.8227, 0.6324, 0.4214], ["O", 0.3493, 0.8099, 0.0753], ["O", 0.5433, 0.6608, 0.3853], ["O", 0.7154, 0.4953, 0.3951], ["Ta", 0.8632, 0.9874, 0.8023], ["Ta", 0.2782, 0.4447, 0.0856], ["O", 0.5389, 0.1808, 0.4289], ["O", 0.7531, 0.0833, 0.4113], ["O", 0.4373, 0.4122, 0.058], ["O", 0.3182, 0.2656, 0.4703], ["Ta", 0.4805, 0.6047, 0.7951], ["O", 0.3849, 0.4995, 0.4646], ["Ta", 0.2674, 0.4139, 0.409], ["Sm", 0.2943, 0.8595, 0.6584], ["O", 0.7672, 0.6974, 0.2759], ["O", 0.2741, 0.4715, 0.2526], ["O", 0.9478, 0.7383, 0.4177], ["O", 0.3657, 0.0753, 0.3052], ["O", 0.4734, 0.4344, 0.8023], ["O", 0.2505, 0.042, 0.0735], ["O", 0.8339, 0.5064, 0.1812], ["Ta", 0.3754, 0.1139, 0.1313], ["O", 0.0871, 0.2118, 0.0262], ["O", 0.9445, 0.4141, 0.6333], ["Ta", 0.9898, 0.853, 0.5222], ["O", 0.7369, 0.4223, 0.7723], ["O", 0.4984, 0.9278, 0.8778], ["O", 0.4048, 0.1841, 0.9687], ["O", 0.9625, 0.0126, 0.4844], ["Ta", 0.0889, 0.036, 0.0274], ["O", 0.2663, 0.2583, 0.1614], ["O", 0.7312, 0.2444, 0.6099], ["O", 0.7941, 0.6578, 0.8066], ["O", 0.7641, 0.0867, 0.1324], ["Ta", 0.214, 0.76, 0.9984], ["O", 0.7042, 0.3092, 0.24], ["O", 0.9459, 0.2987, 0.214], ["O", 0.1409, 0.0567, 0.8714], ["Ta", 0.0225, 0.3631, 0.4969], ["O", 0.639, 0.5214, 0.0902], ["O", 0.5697, 0.4251, 0.5683], ["Sm", 0.6242, 0.0866, 0.2669], ["O", 0.5598, 0.9281, 0.3644], ["O", 0.0817, 0.6645, 0.9717], ["Ta", 0.6321, 0.3371, 0.6898], ["O", 0.7772, 0.0331, 0.6501], ["O", 0.5189, 0.4271, 0.2818], ["O", 0.5929, 0.8563, 0.6242], ["O", 0.2762, 0.5983, 0.0356], ["O", 0.8923, 0.2744, 0.44], ["O", 0.8164, 0.6035, 0.5963], ["Ta", 0.4949, 0.8441, 0.0173], ["O", 0.6593, 0.2806, 0.0071], ["O", 0.1068, 0.8726, 0.0599], ["O", 0.1492, 0.4705, 0.5023], ["O", 0.9385, 0.4927, 0.8958], ["O", 0.1287, 0.8197, 0.575], ["Ta", 0.4028, 0.1234, 0.4579], ["Ta", 0.8321, 0.3871, 0.2897], ["Ta", 0.3796, 0.2913, 0.8483], ["O", 0.2427, 0.8137, 0.854], ["O", 0.8469, 0.6911, 0.022], ["O", 0.8897, 0.2882, 0.9793], ["Ta", 0.5773, 0.3649, 0.1272], ["O", 0.0785, 0.2364, 0.5822], ["O", 0.6262, 0.7742, 0.0911], ["Ta", 0.7333, 0.6472, 0.1245], ["O", 0.3648, 0.6667, 0.7175], ["Ta", 0.5451, 0.5016, 0.4158], ["O", 0.9963, 0.6305, 0.7402], ["O", 0.7313, 0.8745, 0.7923], ["Ta", 0.1334, 0.1448, 0.7228], ["O", 0.8819, 0.829, 0.6385], ["O", 0.2831, 0.2251, 0.7468], ["Ta", 0.5446, 0.8081, 0.4682], ["O", 0.4916, 0.6924, 0.9271], ["O", 0.7152, 0.7493, 0.4935], ["O", 0.7353, 0.0908, 0.8627], ["O", 0.1106, 0.4119, 0.0891], ["O", 0.264, 0.3804, 0.9243], ["O", 0.53, 0.2251, 0.7569], ["Ta", 0.03, 0.3574, 0.9468], ["O", 0.4283, 0.0295, 0.5941], ["O", 0.0699, 0.0879, 0.2004], ["O", 0.9242, 0.0504, 0.9583], ["Ta", 0.7273, 0.7547, 0.6748], ["Ta", 0.8727, 0.5163, 0.7355], ["Sm", 0.5859, 0.024, 0.7287], ["O", 0.2024, 0.0377, 0.6327], ["O", 0.9275, 0.4939, 0.3998], ["O", 0.5032, 0.2188, 0.1747], ["O", 0.4905, 0.9904, 0.1117], ["O", 0.604, 0.6418, 0.6978], ["O", 0.9545, 0.8538, 0.8539]]}, "run_times": ["r²SCAN and HSE06 on the channel in our DFT code, 2 runs (3 to 12 atoms): 22 to 28 s each on 16 vCPUs (AMD EPYC, Intel Xeon).", "melt, quench and vibrations of the glass with PET-MAD, 6 runs (102 atoms): 1,715 to 2,418 s each on 4 vCPUs (AMD EPYC).", "r²SCAN relaxation of the glass in our DFT code, 6 runs (102 atoms): 250 to 516 s each on 16 vCPUs (AMD EPYC, Intel Xeon).", "levels of the glass in our DFT code, once with HSE06 and twice with dielectric-dependent PBE0, 6 runs (102 atoms): 305 to 469 s each on 16 vCPUs (AMD EPYC, Intel Xeon).", "melt and quench of the film with PET-MAD, 16 runs (114 atoms): 1,420 to 2,032 s each on 4 vCPUs (AMD EPYC).", "relaxation of the sheet on the film with PET-MAD and D3, 16 runs (150 atoms): 316 to 597 s each on 4 vCPUs (AMD EPYC).", "r²SCAN+rVV10 relaxation of the stack in our DFT code, 16 runs (150 atoms): 61 to 243 s each on 16 vCPUs (AMD EPYC, Intel Xeon)."]}